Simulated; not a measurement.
{"material": "amorphous Nd₀.₆B₀.₄O₁.₀₉N₀.₂₇ on GaN", "family": "amorphous insulators on GaN and silicon carbide", "design": {"channel": "GaN", "host": "Nd", "guest": "B", "share": 0.4, "nitrogen": 0.2}, "what": "one periodic stack of amorphous Nd₀.₆B₀.₄O₁.₀₉N₀.₂₇ and GaN(0001), with two interfaces", "formula": "Ga120Nd29B19H18N134O60", "method": "Quenched from the melt with the learned potential PET-MAD, and partly relaxed in r²SCAN (our DFT code) with the channel's inner planes held. The barriers use this stack's line-up, HSE06 edges for the channel, and dielectric-dependent PBE0 edges for the vibrating glass. The channel is two mirrored halves, whose backs are capped with hydrogen and face each other across a gap.", "check_against_measurements": {"summary": "Barriers for holes were compared with 18 photoemission values from three groups, mostly of simple oxides on GaN. A change of insulator within one group's values was 0.63 eV off, against 1.03 eV for predicting no change, but among the metal oxides alone it was hardly better than predicting no change. Barriers for electrons failed the same check (1.6 eV off, no better than no change), and oxynitrides, the interface's own dipole and the other properties are unchecked.", "properties": {"barrier for holes": {"bar": "missed, with an error in a change of 0.63 eV, where 0.5 was allowed and predicting no change gives 1.03", "least_change_taken_as_resolved": "0.65 eV"}}, "failed": {"barrier for electrons": "an error in a change of 1.63 eV, against a bar of 0.50 and 1.60 for predicting no change"}}, "known_limit": "Against 12 measured cases on GaN and SiC, ten of this method's conduction edges were within about 0.8 eV, as often high as low. MgO's was about 3 eV too low, and that of an oxide of Al and Ti 1.5 eV too high. So a change in the barrier for electrons between insulators was no better than predicting none. Where our DFT code holds a lanthanide's 4f shell in the core, it uses pslibrary's PAW files with an added f projector. That projector was set by agreement with VASP, so a repeat in VASP isn't wholly independent.", "caveats": ["The learned potential treated Nd as La. DFT has Nd with its 4f shell in the core, so the edges leave out any 4f levels.", "By our own rule, a cell is partly crystallised if its cations' strongest Bragg peak is over half a perfect crystal's. Glassy ones have 0.15 to 0.4 of it, and some lie between.", "The hybrid's gaps of these glasses can miss those of real films by about 2 eV either way. Silica's is 9.9 eV against a measured 8.9 (Afanas'ev and Stesmans, 2000), and MgO's barriers on GaN are 2.3 eV for holes and 0.1 for electrons, against a measured 1.2 and 2.8 (Supardan and colleagues, 2019)."], "quench_ps": 13.8, "partly_crystallised": false, "strongest_bragg_peak_of_the_cations": 0.138, "barriers_ev": {"electrons": 2.091, "holes": -0.054}, "r2scan_gap_at_one_k_point_ev": 1.218, "largest_force_left_ev_angstrom": 0.445, "structure_from_learned_potential": {"lattice_angstrom": [[9.567, 5.524, 0.0], [-9.567, 5.524, 0.0], [0.0, 0.0, 48.662]], "sites_fractional": [["Ga", 0.0098, 0.5018, 0.5776], ["Ga", 0.1732, 0.8336, 0.5772], ["Ga", 0.0056, 0.9991, 0.58], ["Ga", 0.1718, 0.334, 0.5737], ["Ga", 0.3336, 0.6573, 0.5763], ["Ga", 0.3333, 0.1612, 0.5754], ["Ga", 0.4951, 0.4945, 0.5789], ["Ga", 0.672, 0.8322, 0.5699], ["Ga", 0.5026, 0.0008, 0.5685], ["Ga", 0.6708, 0.3278, 0.5786], ["Ga", 0.8408, 0.6753, 0.5792], ["Ga", 0.835, 0.1657, 0.5756], ["N", 0.1739, 0.6689, 0.5635], ["N", 0.3357, 0.9977, 0.5615], ["N", 0.1674, 0.1629, 0.5634], ["N", 0.3387, 0.4988, 0.5612], ["N", 0.5018, 0.8312, 0.5643], ["N", 0.5038, 0.3315, 0.5652], ["N", 0.6651, 0.6612, 0.5644], ["N", 0.8376, 0.0001, 0.5632], ["N", 0.6697, 0.1654, 0.5616], ["N", 0.8371, 0.5023, 0.5657], ["N", 0.0082, 0.836, 0.5638], ["N", 0.0013, 0.3321, 0.5632], ["Ga", 0.1669, 0.6669, 0.5234], ["Ga", 0.3311, 0.9994, 0.5216], ["Ga", 0.1659, 0.1653, 0.5233], ["Ga", 0.3345, 0.4997, 0.5222], ["Ga", 0.4988, 0.8311, 0.5217], ["Ga", 0.501, 0.3336, 0.5241], ["Ga", 0.6664, 0.663, 0.5231], ["Ga", 0.8364, 0.002, 0.5226], ["Ga", 0.669, 0.1692, 0.5218], ["Ga", 0.8343, 0.5009, 0.5246], ["Ga", 0.0008, 0.8338, 0.5239], ["Ga", 0.0005, 0.3343, 0.523], ["N", 0.0, 0.5, 0.5101], ["N", 0.1667, 0.8333, 0.5101], ["N", 0.0, 0.0, 0.5101], ["N", 0.1667, 0.3333, 0.5101], ["N", 0.3333, 0.6667, 0.5101], ["N", 0.3333, 0.1667, 0.5101], ["N", 0.5, 0.5, 0.5101], ["N", 0.6667, 0.8333, 0.5101], ["N", 0.5, 0.0, 0.5101], ["N", 0.6667, 0.3333, 0.5101], ["N", 0.8333, 0.6667, 0.5101], ["N", 0.8333, 0.1667, 0.5101], ["Ga", 0.0, 0.5, 0.4698], ["Ga", 0.1667, 0.8333, 0.4698], ["Ga", 0.0, 0.0, 0.4698], ["Ga", 0.1667, 0.3333, 0.4698], ["Ga", 0.3333, 0.6667, 0.4698], ["Ga", 0.3333, 0.1667, 0.4698], ["Ga", 0.5, 0.5, 0.4698], ["Ga", 0.6667, 0.8333, 0.4698], ["Ga", 0.5, 0.0, 0.4698], ["Ga", 0.6667, 0.3333, 0.4698], ["Ga", 0.8333, 0.6667, 0.4698], ["Ga", 0.8333, 0.1667, 0.4698], ["N", 0.1667, 0.6667, 0.4567], ["N", 0.3333, 1.0, 0.4567], ["N", 0.1667, 0.1667, 0.4567], ["N", 0.3333, 0.5, 0.4567], ["N", 0.5, 0.8333, 0.4567], ["N", 0.5, 0.3333, 0.4567], ["N", 0.6667, 0.6667, 0.4567], ["N", 0.8333, 1.0, 0.4567], ["N", 0.6667, 0.1667, 0.4567], ["N", 0.8333, 0.5, 0.4567], ["N", 0.0, 0.8333, 0.4567], ["N", 1.0, 0.3333, 0.4567], ["Ga", 0.1667, 0.6667, 0.4165], ["Ga", 0.3333, 1.0, 0.4165], ["Ga", 0.1667, 0.1667, 0.4165], ["Ga", 0.3333, 0.5, 0.4165], ["Ga", 0.5, 0.8333, 0.4165], ["Ga", 0.5, 0.3333, 0.4165], ["Ga", 0.6667, 0.6667, 0.4165], ["Ga", 0.8333, 1.0, 0.4165], ["Ga", 0.6667, 0.1667, 0.4165], ["Ga", 0.8333, 0.5, 0.4165], ["Ga", 0.0, 0.8333, 0.4165], ["Ga", 1.0, 0.3333, 0.4165], ["N", 0.0, 0.5, 0.4033], ["N", 0.1667, 0.8333, 0.4033], ["N", 0.0, 0.0, 0.4033], ["N", 0.1667, 0.3333, 0.4033], ["N", 0.3333, 0.6667, 0.4033], ["N", 0.3333, 0.1667, 0.4033], ["N", 0.5, 0.5, 0.4033], ["N", 0.6667, 0.8333, 0.4033], ["N", 0.5, 0.0, 0.4033], ["N", 0.6667, 0.3333, 0.4033], ["N", 0.8333, 0.6667, 0.4033], ["N", 0.8333, 0.1667, 0.4033], ["Ga", 0.0, 0.5, 0.3631], ["Ga", 0.1667, 0.8333, 0.3631], ["Ga", 0.0, 0.0, 0.3631], ["Ga", 0.1667, 0.3333, 0.3631], ["Ga", 0.3333, 0.6667, 0.3631], ["Ga", 0.3333, 0.1667, 0.3631], ["Ga", 0.5, 0.5, 0.3631], ["Ga", 0.6667, 0.8333, 0.3631], ["Ga", 0.5, 0.0, 0.3631], ["Ga", 0.6667, 0.3333, 0.3631], ["Ga", 0.8333, 0.6667, 0.3631], ["Ga", 0.8333, 0.1667, 0.3631], ["N", 0.1667, 0.6667, 0.3499], ["N", 0.3333, 1.0, 0.3499], ["N", 0.1667, 0.1667, 0.3499], ["N", 0.3333, 0.5, 0.3499], ["N", 0.5, 0.8333, 0.3499], ["N", 0.5, 0.3333, 0.3499], ["N", 0.6667, 0.6667, 0.3499], ["N", 0.8333, 1.0, 0.3499], ["N", 0.6667, 0.1667, 0.3499], ["N", 0.8333, 0.5, 0.3499], ["N", 0.0, 0.8333, 0.3499], ["N", 1.0, 0.3333, 0.3499], ["H", 0.3333, 1.0, 0.329], ["H", 0.1667, 0.1667, 0.329], ["H", 0.3333, 0.5, 0.329], ["H", 0.5, 0.8333, 0.329], ["H", 0.6667, 0.6667, 0.329], ["H", 0.6667, 0.1667, 0.329], ["H", 0.8333, 0.5, 0.329], ["H", 0.0, 0.8333, 0.329], ["H", 1.0, 0.3333, 0.329], ["Ga", 0.0019, 0.4982, 0.0031], ["Ga", 0.1684, 0.8316, 0.9968], ["Ga", 0.0059, 0.9938, 0.0008], ["Ga", 0.1629, 0.3291, 1.0], ["Ga", 0.3357, 0.6599, 0.9993], ["Ga", 0.3343, 0.1635, 0.0079], ["Ga", 0.5025, 0.4986, 0.0016], ["Ga", 0.6749, 0.8359, 0.9952], ["Ga", 0.5054, 0.0034, 0.997], ["Ga", 0.6667, 0.3323, 0.0015], ["Ga", 0.839, 0.6613, 0.9996], ["Ga", 0.834, 0.1666, 0.0015], ["N", 0.1711, 0.6675, 0.0123], ["N", 0.3364, 0.9967, 0.0123], ["N", 0.1679, 0.165, 0.0136], ["N", 0.333, 0.4926, 0.0133], ["N", 0.5042, 0.8343, 0.0108], ["N", 0.5006, 0.3316, 0.0147], ["N", 0.6708, 0.6667, 0.0118], ["N", 0.8399, 0.0015, 0.0119], ["N", 0.6674, 0.1659, 0.0128], ["N", 0.8331, 0.4946, 0.0141], ["N", 0.0026, 0.8279, 0.0136], ["N", 0.9994, 0.3306, 0.0153], ["Ga", 0.1681, 0.6677, 0.053], ["Ga", 0.3337, 0.9966, 0.0536], ["Ga", 0.1649, 0.1668, 0.0544], ["Ga", 0.333, 0.4993, 0.0535], ["Ga", 0.5014, 0.8337, 0.0519], ["Ga", 0.5015, 0.3349, 0.055], ["Ga", 0.6682, 0.6683, 0.0526], ["Ga", 0.8334, 0.9993, 0.0528], ["Ga", 0.6664, 0.166, 0.0534], ["Ga", 0.8334, 0.4999, 0.0541], ["Ga", 0.0005, 0.8321, 0.0533], ["Ga", 0.9998, 0.3328, 0.0545], ["N", 0.0, 0.5, 0.0665], ["N", 0.1667, 0.8333, 0.0665], ["N", 0.0, 0.0, 0.0665], ["N", 0.1667, 0.3333, 0.0665], ["N", 0.3333, 0.6667, 0.0665], ["N", 0.3333, 0.1667, 0.0665], ["N", 0.5, 0.5, 0.0665], ["N", 0.6667, 0.8333, 0.0665], ["N", 0.5, 0.0, 0.0665], ["N", 0.6667, 0.3333, 0.0665], ["N", 0.8333, 0.6667, 0.0665], ["N", 0.8333, 0.1667, 0.0665], ["Ga", 0.0, 0.5, 0.1067], ["Ga", 0.1667, 0.8333, 0.1067], ["Ga", 0.0, 0.0, 0.1067], ["Ga", 0.1667, 0.3333, 0.1067], ["Ga", 0.3333, 0.6667, 0.1067], ["Ga", 0.3333, 0.1667, 0.1067], ["Ga", 0.5, 0.5, 0.1067], ["Ga", 0.6667, 0.8333, 0.1067], ["Ga", 0.5, 0.0, 0.1067], ["Ga", 0.6667, 0.3333, 0.1067], ["Ga", 0.8333, 0.6667, 0.1067], ["Ga", 0.8333, 0.1667, 0.1067], ["N", 0.1667, 0.6667, 0.1199], ["N", 0.3333, 1.0, 0.1199], ["N", 0.1667, 0.1667, 0.1199], ["N", 0.3333, 0.5, 0.1199], ["N", 0.5, 0.8333, 0.1199], ["N", 0.5, 0.3333, 0.1199], ["N", 0.6667, 0.6667, 0.1199], ["N", 0.8333, 1.0, 0.1199], ["N", 0.6667, 0.1667, 0.1199], ["N", 0.8333, 0.5, 0.1199], ["N", 0.0, 0.8333, 0.1199], ["N", 1.0, 0.3333, 0.1199], ["Ga", 0.1667, 0.6667, 0.1601], ["Ga", 0.3333, 1.0, 0.1601], ["Ga", 0.1667, 0.1667, 0.1601], ["Ga", 0.3333, 0.5, 0.1601], ["Ga", 0.5, 0.8333, 0.1601], ["Ga", 0.5, 0.3333, 0.1601], ["Ga", 0.6667, 0.6667, 0.1601], ["Ga", 0.8333, 1.0, 0.1601], ["Ga", 0.6667, 0.1667, 0.1601], ["Ga", 0.8333, 0.5, 0.1601], ["Ga", 0.0, 0.8333, 0.1601], ["Ga", 1.0, 0.3333, 0.1601], ["N", 0.0, 0.5, 0.1733], ["N", 0.1667, 0.8333, 0.1733], ["N", 0.0, 0.0, 0.1733], ["N", 0.1667, 0.3333, 0.1733], ["N", 0.3333, 0.6667, 0.1733], ["N", 0.3333, 0.1667, 0.1733], ["N", 0.5, 0.5, 0.1733], ["N", 0.6667, 0.8333, 0.1733], ["N", 0.5, 0.0, 0.1733], ["N", 0.6667, 0.3333, 0.1733], ["N", 0.8333, 0.6667, 0.1733], ["N", 0.8333, 0.1667, 0.1733], ["Ga", 0.0, 0.5, 0.2135], ["Ga", 0.1667, 0.8333, 0.2135], ["Ga", 0.0, 0.0, 0.2135], ["Ga", 0.1667, 0.3333, 0.2135], ["Ga", 0.3333, 0.6667, 0.2135], ["Ga", 0.3333, 0.1667, 0.2135], ["Ga", 0.5, 0.5, 0.2135], ["Ga", 0.6667, 0.8333, 0.2135], ["Ga", 0.5, 0.0, 0.2135], ["Ga", 0.6667, 0.3333, 0.2135], ["Ga", 0.8333, 0.6667, 0.2135], ["Ga", 0.8333, 0.1667, 0.2135], ["N", 0.1667, 0.6667, 0.2266], ["N", 0.3333, 1.0, 0.2266], ["N", 0.1667, 0.1667, 0.2266], ["N", 0.3333, 0.5, 0.2266], ["N", 0.5, 0.8333, 0.2266], ["N", 0.5, 0.3333, 0.2266], ["N", 0.6667, 0.6667, 0.2266], ["N", 0.8333, 1.0, 0.2266], ["N", 0.6667, 0.1667, 0.2266], ["N", 0.8333, 0.5, 0.2266], ["N", 0.0, 0.8333, 0.2266], ["N", 1.0, 0.3333, 0.2266], ["H", 0.3333, 1.0, 0.2476], ["H", 0.1667, 0.1667, 0.2476], ["H", 0.3333, 0.5, 0.2476], ["H", 0.5, 0.8333, 0.2476], ["H", 0.6667, 0.6667, 0.2476], ["H", 0.6667, 0.1667, 0.2476], ["H", 0.8333, 0.5, 0.2476], ["H", 0.0, 0.8333, 0.2476], ["H", 1.0, 0.3333, 0.2476], ["N", 0.8437, 0.7096, 0.617], ["Nd", 0.2295, 0.0452, 0.6998], ["O", 0.344, 0.6306, 0.9625], ["O", 0.9487, 0.0462, 0.6841], ["O", 0.044, 0.9868, 0.9632], ["O", 0.5322, 0.6745, 0.9112], ["B", 0.5105, 0.3636, 0.7172], ["O", 0.2516, 0.0798, 0.8714], ["N", 0.4839, 0.5406, 0.8303], ["N", 0.157, 0.8366, 0.9582], ["B", 0.4047, 0.5231, 0.8553], ["O", 0.824, 0.4436, 0.9007], ["Nd", 0.5469, 0.7454, 0.7932], ["O", 0.6709, 0.0714, 0.7107], ["O", 0.0026, 0.8602, 0.684], ["B", 0.0614, 0.4983, 0.7014], ["B", 0.2934, 0.993, 0.6274], ["O", 0.4502, 0.4702, 0.6166], ["B", 0.5634, 0.3912, 0.9506], ["Nd", 0.1398, 0.2193, 0.862], ["Nd", 0.6782, 0.844, 0.8757], ["O", 0.4533, 0.7762, 0.6732], ["O", 0.853, 0.629, 0.9629], ["O", 0.2003, 0.3605, 0.6105], ["O", 0.3176, 0.9195, 0.7194], ["O", 0.9937, 0.3936, 0.7202], ["O", 0.0424, 0.5254, 0.6147], ["N", 0.5499, 0.4928, 0.7241], ["O", 0.6816, 0.7955, 0.705], ["B", 0.566, 0.2617, 0.7926], ["Nd", 0.4852, 0.8242, 0.9371], ["N", 0.3521, 0.6174, 0.8615], ["O", 0.8123, 0.1611, 0.6131], ["O", 0.5279, 0.0344, 0.9591], ["Nd", 0.7479, 0.5427, 0.7648], ["Nd", 0.6721, 0.9557, 0.6724], ["Nd", 0.9028, 0.9866, 0.8119], ["B", 0.9167, 0.3214, 0.8347], ["B", 0.9353, 0.9253, 0.6741], ["O", 0.3979, 0.0859, 0.8347], ["O", 0.8553, 0.2165, 0.9611], ["O", 0.3505, 0.6259, 0.6127], ["B", 0.3242, 0.4869, 0.6237], ["N", 0.1078, 0.3038, 0.9622], ["Nd", 0.4311, 0.6451, 0.7125], ["O", 0.6272, 0.329, 0.9637], ["O", 0.8717, 0.085, 0.7686], ["O", 0.4767, 0.2404, 0.7082], ["Nd", 0.7256, 0.6867, 0.9346], ["Nd", 0.8752, 0.9266, 0.7393], ["O", 0.5076, 0.18, 0.8773], ["B", 0.3899, 0.7564, 0.8475], ["Nd", 0.6239, 0.0942, 0.8391], ["Nd", 0.0827, 0.6554, 0.8174], ["O", 0.0365, 0.8478, 0.8238], ["N", 0.5645, 0.3861, 0.804], ["B", 0.9954, 0.3314, 0.9625], ["N", 0.2253, 0.6062, 0.9088], ["B", 0.3821, 0.1126, 0.862], ["O", 0.5088, 0.4673, 0.963], ["N", 0.2567, 0.8424, 0.7826], ["B", 0.7411, 0.2169, 0.6274], ["Nd", 0.237, 0.0463, 0.796], ["O", 0.3323, 0.0095, 0.654], ["B", 0.2869, 0.6123, 0.886], ["Nd", 0.304, 0.4458, 0.9304], ["Nd", 0.9382, 0.082, 0.9334], ["Nd", 0.8975, 0.3092, 0.7727], ["Nd", 0.2439, 0.6748, 0.6513], ["N", 0.3357, 0.7451, 0.8209], ["O", 0.8268, 0.8459, 0.6547], ["O", 0.1339, 0.1594, 0.8162], ["Nd", 0.5061, 0.0094, 0.7472], ["O", 0.0041, 0.4611, 0.9646], ["O", 0.9921, 0.4998, 0.6771], ["O", 0.1159, 0.2469, 0.9073], ["N", 0.6796, 0.2962, 0.6163], ["Nd", 0.6225, 0.4438, 0.8763], ["O", 0.4687, 0.8703, 0.8635], ["B", 0.3641, 0.8515, 0.8001], ["O", 0.249, 0.213, 0.6675], ["O", 0.7094, 0.0319, 0.9076], ["Nd", 0.1186, 0.7492, 0.7422], ["O", 0.004, 0.8527, 0.9231], ["O", 0.018, 0.4164, 0.8172], ["O", 0.558, 0.3883, 0.9225], ["O", 0.6798, 0.4351, 0.6703], ["O", 0.5077, 0.9464, 0.7957], ["O", 0.6783, 0.2471, 0.7992], ["O", 0.879, 0.6853, 0.7302], ["O", 0.4628, 0.177, 0.775], ["Nd", 0.66, 0.1972, 0.9249], ["Nd", 0.8606, 0.5181, 0.6363], ["B", 0.8985, 0.4659, 0.8753], ["O", 0.2839, 0.4799, 0.6521], ["Nd", 0.0338, 0.6297, 0.9317], ["N", 0.8485, 0.3493, 0.8571], ["O", 0.8696, 0.182, 0.8278], ["O", 0.6788, 0.8853, 0.8295], ["O", 0.7367, 0.3401, 0.7461], ["O", 0.2324, 0.8625, 0.6144], ["Nd", 0.7568, 0.6486, 0.6911], ["B", 0.0735, 0.893, 0.949], ["B", 0.5143, 0.4524, 0.8174], ["O", 0.7458, 0.1996, 0.6555], ["O", 0.1047, 0.9709, 0.7464], ["O", 0.9989, 0.6051, 0.8698], ["O", 0.4795, 0.7754, 0.7494], ["N", 0.9769, 0.9889, 0.6177], ["N", 0.7007, 0.8543, 0.9571], ["B", 0.8888, 0.8489, 0.6267], ["O", 0.9335, 0.9895, 0.8658], ["O", 0.7656, 0.683, 0.8816], ["Nd", 0.4619, 0.2923, 0.6472], ["O", 0.3264, 0.1152, 0.6124], ["Nd", 0.0223, 0.8436, 0.8721], ["Nd", 0.0735, 0.2254, 0.6474], ["Nd", 0.7595, 0.304, 0.7009], ["O", 0.7608, 0.7739, 0.7774], ["O", 0.3825, 0.4194, 0.8734], ["O", 0.9659, 0.5703, 0.7758], ["O", 0.1937, 0.6104, 0.7052]]}, "structure_after_r2scan": {"lattice_angstrom": [[9.567, 5.524, 0.0], [-9.567, 5.524, 0.0], [0.0, 0.0, 48.662]], "sites_fractional": [["Ga", 0.0083, 0.5046, 0.5796], ["Ga", 0.1748, 0.8381, 0.5787], ["Ga", 0.0053, 0.0009, 0.5801], ["Ga", 0.172, 0.3363, 0.5736], ["Ga", 0.3332, 0.6592, 0.5766], ["Ga", 0.335, 0.1658, 0.5758], ["Ga", 0.4968, 0.4978, 0.5774], ["Ga", 0.6728, 0.8346, 0.5709], ["Ga", 0.5028, 0.0033, 0.5693], ["Ga", 0.67, 0.3324, 0.579], ["Ga", 0.843, 0.6781, 0.5799], ["Ga", 0.833, 0.1687, 0.5772], ["N", 0.173, 0.6716, 0.5644], ["N", 0.3361, 0.0008, 0.5619], ["N", 0.1681, 0.1652, 0.5634], ["N", 0.3386, 0.5017, 0.5608], ["N", 0.5019, 0.833, 0.5643], ["N", 0.5038, 0.3341, 0.5644], ["N", 0.6675, 0.6649, 0.5641], ["N", 0.8369, 0.0039, 0.5636], ["N", 0.6695, 0.1682, 0.5622], ["N", 0.8381, 0.5054, 0.5657], ["N", 0.0097, 0.8388, 0.5641], ["N", 0.0003, 0.3347, 0.564], ["Ga", 0.1663, 0.6673, 0.5241], ["Ga", 0.331, 0.9995, 0.5222], ["Ga", 0.166, 0.1654, 0.5235], ["Ga", 0.3344, 0.5, 0.5222], ["Ga", 0.4989, 0.8314, 0.5222], ["Ga", 0.501, 0.3337, 0.524], ["Ga", 0.6669, 0.6639, 0.5233], ["Ga", 0.8362, 0.0027, 0.5232], ["Ga", 0.6691, 0.1695, 0.5223], ["Ga", 0.8347, 0.5016, 0.5251], ["Ga", 0.0013, 0.8341, 0.5243], ["Ga", 0.9998, 0.3347, 0.5237], ["N", 0.0, 0.5, 0.5101], ["N", 0.1667, 0.8333, 0.5101], ["N", 0.0, 0.0, 0.5101], ["N", 0.1667, 0.3333, 0.5101], ["N", 0.3333, 0.6667, 0.5101], ["N", 0.3333, 0.1667, 0.5101], ["N", 0.5, 0.5, 0.5101], ["N", 0.6667, 0.8333, 0.5101], ["N", 0.5, 0.0, 0.5101], ["N", 0.6667, 0.3333, 0.5101], ["N", 0.8333, 0.6667, 0.5101], ["N", 0.8333, 0.1667, 0.5101], ["Ga", 0.0, 0.5, 0.4698], ["Ga", 0.1667, 0.8333, 0.4698], ["Ga", 0.0, 0.0, 0.4698], ["Ga", 0.1667, 0.3333, 0.4698], ["Ga", 0.3333, 0.6667, 0.4698], ["Ga", 0.3333, 0.1667, 0.4698], ["Ga", 0.5, 0.5, 0.4698], ["Ga", 0.6667, 0.8333, 0.4698], ["Ga", 0.5, 0.0, 0.4698], ["Ga", 0.6667, 0.3333, 0.4698], ["Ga", 0.8333, 0.6667, 0.4698], ["Ga", 0.8333, 0.1667, 0.4698], ["N", 0.1667, 0.6667, 0.4567], ["N", 0.3333, 1.0, 0.4567], ["N", 0.1667, 0.1667, 0.4567], ["N", 0.3333, 0.5, 0.4567], ["N", 0.5, 0.8333, 0.4567], ["N", 0.5, 0.3333, 0.4567], ["N", 0.6667, 0.6667, 0.4567], ["N", 0.8333, 1.0, 0.4567], ["N", 0.6667, 0.1667, 0.4567], ["N", 0.8333, 0.5, 0.4567], ["N", 0.0, 0.8333, 0.4567], ["N", 1.0, 0.3333, 0.4567], ["Ga", 0.1667, 0.6667, 0.4165], ["Ga", 0.3333, 1.0, 0.4165], ["Ga", 0.1667, 0.1667, 0.4165], ["Ga", 0.3333, 0.5, 0.4165], ["Ga", 0.5, 0.8333, 0.4165], ["Ga", 0.5, 0.3333, 0.4165], ["Ga", 0.6667, 0.6667, 0.4165], ["Ga", 0.8333, 1.0, 0.4165], ["Ga", 0.6667, 0.1667, 0.4165], ["Ga", 0.8333, 0.5, 0.4165], ["Ga", 0.0, 0.8333, 0.4165], ["Ga", 1.0, 0.3333, 0.4165], ["N", 0.0, 0.5, 0.4033], ["N", 0.1667, 0.8333, 0.4033], ["N", 0.0, 0.0, 0.4033], ["N", 0.1667, 0.3333, 0.4033], ["N", 0.3333, 0.6667, 0.4033], ["N", 0.3333, 0.1667, 0.4033], ["N", 0.5, 0.5, 0.4033], ["N", 0.6667, 0.8333, 0.4033], ["N", 0.5, 0.0, 0.4033], ["N", 0.6667, 0.3333, 0.4033], ["N", 0.8333, 0.6667, 0.4033], ["N", 0.8333, 0.1667, 0.4033], ["Ga", 0.0, 0.5, 0.3631], ["Ga", 0.1667, 0.8333, 0.3631], ["Ga", 0.0, 0.0, 0.3631], ["Ga", 0.1667, 0.3333, 0.3631], ["Ga", 0.3333, 0.6667, 0.3631], ["Ga", 0.3333, 0.1667, 0.3631], ["Ga", 0.5, 0.5, 0.3631], ["Ga", 0.6667, 0.8333, 0.3631], ["Ga", 0.5, 0.0, 0.3631], ["Ga", 0.6667, 0.3333, 0.3631], ["Ga", 0.8333, 0.6667, 0.3631], ["Ga", 0.8333, 0.1667, 0.3631], ["N", 0.1667, 0.6667, 0.3499], ["N", 0.3333, 1.0, 0.3499], ["N", 0.1667, 0.1667, 0.3499], ["N", 0.3333, 0.5, 0.3499], ["N", 0.5, 0.8333, 0.3499], ["N", 0.5, 0.3333, 0.3499], ["N", 0.6667, 0.6667, 0.3499], ["N", 0.8333, 1.0, 0.3499], ["N", 0.6667, 0.1667, 0.3499], ["N", 0.8333, 0.5, 0.3499], ["N", 0.0, 0.8333, 0.3499], ["N", 1.0, 0.3333, 0.3499], ["H", 0.3333, 1.0, 0.329], ["H", 0.1667, 0.1667, 0.329], ["H", 0.3333, 0.5, 0.329], ["H", 0.5, 0.8333, 0.329], ["H", 0.6667, 0.6667, 0.329], ["H", 0.6667, 0.1667, 0.329], ["H", 0.8333, 0.5, 0.329], ["H", 0.0, 0.8333, 0.329], ["H", 1.0, 0.3333, 0.329], ["Ga", 0.0, 0.4974, 0.0021], ["Ga", 0.163, 0.8299, 0.9967], ["Ga", 0.0023, 0.9939, 0.9991], ["Ga", 0.1613, 0.3289, 0.9997], ["Ga", 0.3341, 0.6601, 0.9996], ["Ga", 0.3332, 0.1634, 0.007], ["Ga", 0.4991, 0.4982, 0.0012], ["Ga", 0.6732, 0.8346, 0.9948], ["Ga", 0.5025, 0.0026, 0.9967], ["Ga", 0.6638, 0.3325, 0.0001], ["Ga", 0.8338, 0.6593, 0.9986], ["Ga", 0.8324, 0.1667, 0.0], ["N", 0.1682, 0.6666, 0.0124], ["N", 0.3336, 0.9958, 0.0122], ["N", 0.1657, 0.1632, 0.0132], ["N", 0.331, 0.4922, 0.0137], ["N", 0.503, 0.8349, 0.011], ["N", 0.4992, 0.3317, 0.0145], ["N", 0.6674, 0.6652, 0.012], ["N", 0.8382, 0.0021, 0.0116], ["N", 0.6659, 0.1666, 0.0122], ["N", 0.8312, 0.4934, 0.0137], ["N", 0.9975, 0.8278, 0.0132], ["N", 0.9969, 0.3302, 0.015], ["Ga", 0.1675, 0.6674, 0.0527], ["Ga", 0.3334, 0.9965, 0.0532], ["Ga", 0.1644, 0.1663, 0.0538], ["Ga", 0.3328, 0.4992, 0.0534], ["Ga", 0.5015, 0.8339, 0.0516], ["Ga", 0.5015, 0.335, 0.0545], ["Ga", 0.6678, 0.6681, 0.0523], ["Ga", 0.8335, 0.9997, 0.0522], ["Ga", 0.6665, 0.1663, 0.0527], ["Ga", 0.8332, 0.4998, 0.0534], ["Ga", 0.9995, 0.8322, 0.0527], ["Ga", 0.9992, 0.3327, 0.054], ["N", 0.0, 0.5, 0.0665], ["N", 0.1667, 0.8333, 0.0665], ["N", 0.0, 0.0, 0.0665], ["N", 0.1667, 0.3333, 0.0665], ["N", 0.3333, 0.6667, 0.0665], ["N", 0.3333, 0.1667, 0.0665], ["N", 0.5, 0.5, 0.0665], ["N", 0.6667, 0.8333, 0.0665], ["N", 0.5, 0.0, 0.0665], ["N", 0.6667, 0.3333, 0.0665], ["N", 0.8333, 0.6667, 0.0665], ["N", 0.8333, 0.1667, 0.0665], ["Ga", 0.0, 0.5, 0.1067], ["Ga", 0.1667, 0.8333, 0.1067], ["Ga", 0.0, 0.0, 0.1067], ["Ga", 0.1667, 0.3333, 0.1067], ["Ga", 0.3333, 0.6667, 0.1067], ["Ga", 0.3333, 0.1667, 0.1067], ["Ga", 0.5, 0.5, 0.1067], ["Ga", 0.6667, 0.8333, 0.1067], ["Ga", 0.5, 0.0, 0.1067], ["Ga", 0.6667, 0.3333, 0.1067], ["Ga", 0.8333, 0.6667, 0.1067], ["Ga", 0.8333, 0.1667, 0.1067], ["N", 0.1667, 0.6667, 0.1199], ["N", 0.3333, 1.0, 0.1199], ["N", 0.1667, 0.1667, 0.1199], ["N", 0.3333, 0.5, 0.1199], ["N", 0.5, 0.8333, 0.1199], ["N", 0.5, 0.3333, 0.1199], ["N", 0.6667, 0.6667, 0.1199], ["N", 0.8333, 1.0, 0.1199], ["N", 0.6667, 0.1667, 0.1199], ["N", 0.8333, 0.5, 0.1199], ["N", 0.0, 0.8333, 0.1199], ["N", 1.0, 0.3333, 0.1199], ["Ga", 0.1667, 0.6667, 0.1601], ["Ga", 0.3333, 1.0, 0.1601], ["Ga", 0.1667, 0.1667, 0.1601], ["Ga", 0.3333, 0.5, 0.1601], ["Ga", 0.5, 0.8333, 0.1601], ["Ga", 0.5, 0.3333, 0.1601], ["Ga", 0.6667, 0.6667, 0.1601], ["Ga", 0.8333, 1.0, 0.1601], ["Ga", 0.6667, 0.1667, 0.1601], ["Ga", 0.8333, 0.5, 0.1601], ["Ga", 0.0, 0.8333, 0.1601], ["Ga", 1.0, 0.3333, 0.1601], ["N", 0.0, 0.5, 0.1733], ["N", 0.1667, 0.8333, 0.1733], ["N", 0.0, 0.0, 0.1733], ["N", 0.1667, 0.3333, 0.1733], ["N", 0.3333, 0.6667, 0.1733], ["N", 0.3333, 0.1667, 0.1733], ["N", 0.5, 0.5, 0.1733], ["N", 0.6667, 0.8333, 0.1733], ["N", 0.5, 0.0, 0.1733], ["N", 0.6667, 0.3333, 0.1733], ["N", 0.8333, 0.6667, 0.1733], ["N", 0.8333, 0.1667, 0.1733], ["Ga", 0.0, 0.5, 0.2135], ["Ga", 0.1667, 0.8333, 0.2135], ["Ga", 0.0, 0.0, 0.2135], ["Ga", 0.1667, 0.3333, 0.2135], ["Ga", 0.3333, 0.6667, 0.2135], ["Ga", 0.3333, 0.1667, 0.2135], ["Ga", 0.5, 0.5, 0.2135], ["Ga", 0.6667, 0.8333, 0.2135], ["Ga", 0.5, 0.0, 0.2135], ["Ga", 0.6667, 0.3333, 0.2135], ["Ga", 0.8333, 0.6667, 0.2135], ["Ga", 0.8333, 0.1667, 0.2135], ["N", 0.1667, 0.6667, 0.2266], ["N", 0.3333, 1.0, 0.2266], ["N", 0.1667, 0.1667, 0.2266], ["N", 0.3333, 0.5, 0.2266], ["N", 0.5, 0.8333, 0.2266], ["N", 0.5, 0.3333, 0.2266], ["N", 0.6667, 0.6667, 0.2266], ["N", 0.8333, 1.0, 0.2266], ["N", 0.6667, 0.1667, 0.2266], ["N", 0.8333, 0.5, 0.2266], ["N", 0.0, 0.8333, 0.2266], ["N", 1.0, 0.3333, 0.2266], ["H", 0.3333, 1.0, 0.2476], ["H", 0.1667, 0.1667, 0.2476], ["H", 0.3333, 0.5, 0.2476], ["H", 0.5, 0.8333, 0.2476], ["H", 0.6667, 0.6667, 0.2476], ["H", 0.6667, 0.1667, 0.2476], ["H", 0.8333, 0.5, 0.2476], ["H", 0.0, 0.8333, 0.2476], ["H", 1.0, 0.3333, 0.2476], ["N", 0.8449, 0.7135, 0.6176], ["Nd", 0.2283, 0.0424, 0.695], ["O", 0.3461, 0.6318, 0.9634], ["O", 0.8974, 0.0657, 0.6782], ["O", 0.0301, 0.9834, 0.9612], ["O", 0.5229, 0.6752, 0.9104], ["B", 0.475, 0.391, 0.7148], ["O", 0.2299, 0.0546, 0.8797], ["N", 0.4599, 0.5451, 0.8284], ["N", 0.1373, 0.8258, 0.9589], ["B", 0.3831, 0.5166, 0.8543], ["O", 0.8106, 0.4438, 0.9038], ["Nd", 0.5277, 0.7581, 0.7971], ["O", 0.6233, 0.0963, 0.7133], ["O", 0.9825, 0.9116, 0.6913], ["B", 0.0388, 0.5055, 0.7016], ["B", 0.2992, 0.0092, 0.6279], ["O", 0.4534, 0.4743, 0.6148], ["B", 0.5529, 0.3906, 0.9498], ["Nd", 0.1406, 0.1995, 0.8677], ["Nd", 0.6636, 0.8447, 0.8766], ["O", 0.4341, 0.7894, 0.6741], ["O", 0.8285, 0.6129, 0.9626], ["O", 0.2009, 0.3626, 0.6101], ["O", 0.285, 0.9113, 0.722], ["O", 0.9556, 0.4251, 0.7227], ["O", 0.0325, 0.5251, 0.6168], ["N", 0.5226, 0.5215, 0.7225], ["O", 0.6718, 0.8294, 0.7063], ["B", 0.5366, 0.2628, 0.792], ["Nd", 0.4854, 0.8225, 0.9374], ["N", 0.3274, 0.606, 0.8625], ["O", 0.8053, 0.1682, 0.6148], ["O", 0.5186, 0.0294, 0.959], ["Nd", 0.7144, 0.568, 0.765], ["Nd", 0.6442, 0.9847, 0.6774], ["Nd", 0.8756, 0.0386, 0.8096], ["B", 0.8626, 0.332, 0.8355], ["B", 0.9073, 0.9494, 0.6748], ["O", 0.3734, 0.108, 0.8396], ["O", 0.8539, 0.2146, 0.9601], ["O", 0.3454, 0.6243, 0.6128], ["B", 0.3256, 0.487, 0.6227], ["N", 0.1076, 0.3039, 0.9626], ["Nd", 0.4212, 0.676, 0.7151], ["O", 0.6099, 0.3201, 0.9627], ["O", 0.8554, 0.1198, 0.7679], ["O", 0.4347, 0.2674, 0.7051], ["Nd", 0.7151, 0.6789, 0.9326], ["Nd", 0.8586, 0.9417, 0.7412], ["O", 0.4867, 0.1579, 0.8827], ["B", 0.3597, 0.7436, 0.8486], ["Nd", 0.5814, 0.0838, 0.8401], ["Nd", 0.0501, 0.6559, 0.8185], ["O", 0.0252, 0.8472, 0.8284], ["N", 0.5529, 0.3958, 0.8031], ["B", 0.995, 0.33, 0.9615], ["N", 0.2235, 0.6138, 0.9116], ["B", 0.3597, 0.1029, 0.868], ["O", 0.4973, 0.4645, 0.9628], ["N", 0.224, 0.8401, 0.7857], ["B", 0.7359, 0.2293, 0.6287], ["Nd", 0.2032, 0.0397, 0.8009], ["O", 0.3386, 0.0293, 0.6547], ["B", 0.2705, 0.6088, 0.8876], ["Nd", 0.2951, 0.4517, 0.9307], ["Nd", 0.9233, 0.0778, 0.9293], ["Nd", 0.8543, 0.337, 0.7709], ["Nd", 0.2312, 0.6469, 0.6525], ["N", 0.2975, 0.7309, 0.8226], ["O", 0.8224, 0.8473, 0.6549], ["O", 0.1001, 0.1526, 0.8217], ["Nd", 0.4671, 0.0091, 0.7525], ["O", 0.0019, 0.4601, 0.9638], ["O", 0.9748, 0.5273, 0.6784], ["O", 0.098, 0.2712, 0.9073], ["N", 0.6756, 0.307, 0.6167], ["Nd", 0.6085, 0.4329, 0.8749], ["O", 0.4457, 0.8612, 0.8632], ["B", 0.3278, 0.8416, 0.803], ["O", 0.2186, 0.1959, 0.6644], ["O", 0.6855, 0.0231, 0.9084], ["Nd", 0.0815, 0.7743, 0.7472], ["O", 0.9797, 0.8275, 0.924], ["O", 0.9547, 0.4133, 0.8153], ["O", 0.5479, 0.3926, 0.9218], ["O", 0.6617, 0.4551, 0.6713], ["O", 0.471, 0.9429, 0.8001], ["O", 0.641, 0.2321, 0.7971], ["O", 0.8501, 0.7081, 0.7306], ["O", 0.4197, 0.1733, 0.7778], ["Nd", 0.6376, 0.1911, 0.9241], ["Nd", 0.8449, 0.5197, 0.6384], ["B", 0.8743, 0.476, 0.8774], ["O", 0.2979, 0.4766, 0.6515], ["Nd", 0.0218, 0.6221, 0.9308], ["N", 0.7963, 0.3776, 0.8559], ["O", 0.8247, 0.1914, 0.8351], ["O", 0.6666, 0.9026, 0.8313], ["O", 0.6916, 0.3674, 0.746], ["O", 0.236, 0.8772, 0.6156], ["Nd", 0.7333, 0.6714, 0.6921], ["B", 0.0544, 0.8807, 0.949], ["B", 0.4967, 0.4594, 0.816], ["O", 0.739, 0.2206, 0.6571], ["O", 0.0768, 0.9764, 0.7544], ["O", 0.9903, 0.6096, 0.8741], ["O", 0.4642, 0.7933, 0.7536], ["N", 0.9728, 0.9934, 0.6176], ["N", 0.6963, 0.8474, 0.9569], ["B", 0.8859, 0.8531, 0.6274], ["O", 0.9168, 0.9926, 0.8818], ["O", 0.7441, 0.6741, 0.8808], ["Nd", 0.4425, 0.3137, 0.6483], ["O", 0.333, 0.1314, 0.613], ["Nd", 0.9904, 0.8318, 0.8744], ["Nd", 0.0533, 0.2156, 0.6439], ["Nd", 0.728, 0.327, 0.7023], ["O", 0.7419, 0.8033, 0.7784], ["O", 0.3709, 0.4103, 0.8712], ["O", 0.9228, 0.5864, 0.7773], ["O", 0.1815, 0.5696, 0.7012]]}, "definitions": "The barrier for holes is the channel's valence edge less the insulator's, and that for electrons is the insulator's conduction edge less the channel's. By our own rule, the glass's valence edge passes over one filled level for every 20 anions, which in oxides usually puts it 0.2 to 0.7 eV under the highest, and with nitrogen can put it further. Its conduction edge passes over up to as many empty levels that are spread over fewer than ten atoms.", "run_times": ["r²SCAN and HSE06 on the channel's crystal in our DFT code (4 atoms): 11 s on 16 vCPUs (Intel Xeon).", "melt, quench and vibrations of the glass with PET-MAD, 6 runs (106 atoms): 1,444 to 1,921 s each on 4 vCPUs (AMD EPYC).", "r²SCAN relaxation of the glass in our DFT code, 6 runs (106 atoms): 229 to 517 s each on 16 vCPUs (AMD EPYC, Intel Xeon).", "levels of the glass in our DFT code, once with HSE06 and twice with dielectric-dependent PBE0, 6 runs (106 atoms): 232 to 875 s each on 16 vCPUs (AMD EPYC, Intel Xeon).", "melt and quench of the insulator on the channel with PET-MAD, 10 runs (290 atoms): 1,197 to 2,632 s each on 16 vCPUs (AMD EPYC).", "r²SCAN relaxation of the stack in our DFT code, 10 runs (380 atoms): 529 to 1,975 s each on 16 vCPUs (AMD EPYC, Intel Xeon)."]}